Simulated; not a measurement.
{"formula": "Sr2Pt(OH)8", "space_group": "P2_1/c", "property": "point defect", "of": {"defect": "N on O's site", "site": ["O", "4e", 0.3471, 0.0263, 0.2354]}, "method": {"name": "r²SCAN supercell at one k-point, searched from several starting structures in PBEsol, corrected for its size, and set against HSE06's band edges", "program": "VASP 6.6.1, with our DFT code for the band edges and the permittivity, and pydefect 0.10.1 for the correction", "known_error": "Twenty-four acceptors' levels were 0.26 eV from measured ones on average, and mostly too deep; formation energies were 0.5 eV off for Schottky and Frenkel pairs, nearly all in halides, and a like calculation of neutral oxygen vacancies was 0.8 eV off."}, "notes": ["The band edges are HSE06's, by our DFT code, 4.6 eV apart. Aligned by the mean electrostatic potential, HSE06's valence-band top lies 1.00 eV below r²SCAN's, and its conduction-band bottom 0.54 eV above r²SCAN's, whose gap is 3.03 eV with the supercell's settings. These values leave out spin–orbit coupling, which narrows the ground state's gap by 0.02 eV. Unless it is said below, a deep level stays put while those edges move, so its depth changes by that edge's shift.", "Only the nearest neighbours are listed, so longer bonds may be left out.", "The remaining notes are on the crystal's structure and ground state.", "In our tests on compounds of Rh, Ir, Pd, Pt or Au with oxygen or a halogen, the gap in r²SCAN was typically 30 to 50% narrower than HSE06's, which may itself be too wide."], "caution": "Some of these results are doubtful; see the notes after them.", "values": {"stable_charges": null, "transition_levels": null, "formation_energy_with_fermi_level_at_valence_band_top_eV": null, "formation_energy_with_fermi_level_in_mid_gap_eV": null}, "structure": {"cell": {"a": 5.973, "b": 11.013, "c": 5.987, "beta": 113.07}, "sites": [["Sr", "4e", 0.2726, 0.1277, 0.6049], ["Pt", "2a", 0, 0, 0], ["O", "4e", 0.0173, 0.1691, 0.8747], ["O", "4e", 0.118, 0.5616, 0.2478], ["O", "4e", 0.3471, 0.0263, 0.2354], ["O", "4e", 0.4423, 0.7298, 0.4725], ["H", "4e", 0.1471, 0.6924, 0.734], ["H", "4e", 0.2398, 0.6253, 0.3354], ["H", "4e", 0.3643, 0.7396, 0.0751], ["H", "4e", 0.4106, 0.0872, 0.1586]], "relaxed_in": "r²SCAN", "starting_structure": "a calculated one from the Materials Project"}, "ground_state": {"method": "r²SCAN", "program": "our DFT code", "energy_above_hull_meV_per_atom": 0, "magnetic_order": "none"}, "notes_on_the_results": {"notes": ["Charges from +1 to −1 were calculated, in a supercell of 114 atoms whose images lie 10.0 Å apart. There, at one mean-value k-point, away from Γ, VASP relaxed eleven defect structures with PBEsol, and then, with r²SCAN, the best at each charge that the defect held. A relaxation stops, often at its first step in the second functional, once it is predicted to gain under 4 meV more in the first or 8 meV in the second, and that gain is counted. One that runs out of steps may have up to 50 meV left. The size correction (after Kumagai and Oba) uses a static permittivity of 6.8 to 9.0 by axis. Of three sites it is on the one that is lowest at a charge of −1, by 0.02 and 0.22 eV in PBEsol. Its other charges were started only there, and on another site its levels may differ. Of the four sites that O has, only three were calculated.", "The defect's levels aren't settled, since at a charge of +1 and 0 a run didn't finish or didn't settle.", "The study goes on without counting those runs of the defect, so none of the numbers below is settled. The perfect crystal itself may gain by the distortion that one of the defect's states sets off. As the Fermi level rises through the gap, the defect's charge goes from +1 to 0, then −1. (+1/0) lies 0.99 eV above the valence-band top and 3.58 eV below the conduction-band bottom. (0/−1) lies 2.77 eV above the valence-band top and 1.80 eV below the conduction-band bottom.", "At a charge of −1, it has 1 H at 1.03 Å, where O had 1 H at 0.97 Å. At a charge of 0, with one unpaired electron and 71% of the atoms' spin on one N, it has 1 H at 1.03 Å, where O had 1 H at 0.97 Å. At a charge of +1, it has 1 H at 1.03 Å, where O had 1 H at 0.97 Å, and lies 0.9 Å off the site, and one H atom has moved 0.8 Å away from the defect's site.", "Formation energy, not settled: 3.37 eV with the Fermi level in mid-gap (2.39 eV at the valence-band top and 1.57 eV at the conduction-band bottom), under the conditions of growth that favour the defect most, with chemical potentials, counted from the elements at 0 K, of −1.03 eV for N and −1.32 eV for O, in equilibrium with N₂ gas at 1000 K and 1 bar, elemental Pt and solid Sr(OH)₂·H₂O from the Materials Project.", "At a charge of −1 the defect can capture a hole from the valence-band top, which frees 2.77 eV. Its luminescence isn't settled, since its levels aren't, so these numbers are only for information. The atoms then move, by 2.7 amu^½ Å in mass-weighted distance, and give 0.92 eV to phonons, so the emission peaks at 1.85 eV. Of that relaxation, 0.38 eV is the correction for the cell's size, mostly for the ions' polarisation beyond it. The motion and its forces are only those within the cell. By the forces that set off that motion, the phonons' mean energy is 79 meV, and so the Huang–Rhys factor is 12. That makes the band 0.64 eV wide at half its height in the cold, and 0.67 eV at 300 K. The two states' parabolas cross 0.93 eV up, which is the classical barrier to capture without light. Any error in HSE06's gap passes into these energies.", "At a charge of +1 and 0 at least one starting structure didn't settle, or rearranged the whole cell, and is left out."]}, "run_times": {"this_property": ["Our DFT code, r²SCAN single point (38 atoms, 24 k-points): 15 s on 4 vCPUs (Intel Xeon).", "Our DFT code, HSE06 single point with band energies (38 atoms, 18 k-points, bands at 4 k-points): 2.6 min on 16 vCPUs (Intel Xeon).", "Our DFT code, r²SCAN single point with band energies (38 atoms, 60 k-points, bands at 4 k-points): 21 s on 16 vCPUs (Intel Xeon).", "Our DFT code, r²SCAN DFPT Γ-point phonons, permittivity and Born charges with their ground state (38 atoms, 24 k-points, further k-points of its own for the field's response): 82 s on 16 vCPUs (Intel Xeon).", "pydefect, finite-size charge corrections, 12 runs: 2 to 4 s each on 4 vCPUs, summing to 31 s.", "Its runs, timed or not, include those on the perfect crystal, and any on an element, but not those behind its hull of competing phases."]}}